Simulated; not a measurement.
{"formula": "AgCdGaTe3", "space_group": "Cm", "property": "shifts of the vibrations at Γ with pressure", "method": {"name": "harmonic modes at Γ, from force constants by displacements in r²SCAN+rVV10, in cells with 1% less and more volume, with the shape and atoms relaxed", "program": "The DFT code, with our own scripts for the modes and their slopes", "known_error": "In our tests on 14 insulators without moments, half of 62 measured slopes, all under 10 cm⁻¹ per GPa, were met within 0.4, and nine in ten within 1.1."}, "notes": ["A Grüneisen parameter is −d ln ν/d ln V, and a slope is that times the frequency over the bulk modulus, both at zero pressure and 0 K.", "Under 50 cm⁻¹ neither a Grüneisen parameter nor a slope counts as a value, since a small error in the forces can change them much.", "In our tests, two codes' Grüneisen parameters differed by up to 0.15 for lines above 170 cm⁻¹, and mostly by up to 0.4 for those from 90 to 150, and none under 90 was compared. For a line near 90 cm⁻¹ that pressure softens fast, they were −5.9 and −4.4.", "Polar modes are taken at their transverse frequencies.", "The cell's angles change too, so the axes' changes needn't add up to the volume's.", "The values leave out spin–orbit coupling.", "The remaining notes are on the crystal's structure and ground state.", "The ground state's two gaps alone don't show whether spin–orbit coupling has inverted the bands.", "r²SCAN+rVV10 puts Cu's and Ag's filled d levels too high, so such a compound's gap is typically 0.6 to 1.1 eV too narrow, and can close.", "With spin–orbit coupling a gap in r²SCAN+rVV10 is usually too narrow, unless the bands are inverted, so it needn't be nearer the real one than the gap without."], "structure": {"cell": {"a": 14.825, "b": 4.427, "c": 6.43, "beta": 115.76}, "sites": [["Ag", "2a", 0, 0, 0], ["Cd", "2a", 0.3273, 0, 0.3238], ["Ga", "2a", 0.6592, 0, 0.6402], ["Te", "2a", 0.1593, 0, 0.8831], ["Te", "2a", 0.5006, 0, 0.2534], ["Te", "2a", 0.8247, 0, 0.59]], "relaxed_in": "r²SCAN+rVV10", "starting_structure": "a calculated one, made by putting other elements into a structure from the Materials Project or the Crystallography Open Database and relaxing it with the learned potential PET-OMat"}, "values": {"highest_mode_slope_cm-1_per_GPa": 6.0, "highest_mode_gruneisen_parameter": 1.26, "least_gruneisen_parameter_of_modes_from_50_cm-1": -0.2, "modes": [{"frequency_cm-1": 25, "symmetry": "A″", "allowed_in": "Raman and infrared", "gruneisen_parameter": null, "slope_cm-1_per_GPa": null, "kinetic_energy_and_motion": "Te 43%, Ag 34%, Cd 21%"}, {"frequency_cm-1": 48, "symmetry": "A″", "allowed_in": "Raman and infrared", "gruneisen_parameter": null, "slope_cm-1_per_GPa": null, "kinetic_energy_and_motion": "Te 50%, Ga 28%, Cd 18%"}, {"frequency_cm-1": 52, "symmetry": "A′", "allowed_in": "Raman and infrared", "gruneisen_parameter": -0.2, "slope_cm-1_per_GPa": -0.3, "kinetic_energy_and_motion": "Ag 39%, Te 32%, Cd 23%"}, {"frequency_cm-1": 58, "symmetry": "A′", "allowed_in": "Raman and infrared", "gruneisen_parameter": 0.0, "slope_cm-1_per_GPa": 0.0, "kinetic_energy_and_motion": "Te 37%, Ag 26%, Cd 26%"}, {"frequency_cm-1": 105, "symmetry": "A′", "allowed_in": "Raman and infrared", "gruneisen_parameter": 1.7, "slope_cm-1_per_GPa": 3.9, "kinetic_energy_and_motion": "Te 51%, Ag 27%, Cd 18%"}, {"frequency_cm-1": 114, "symmetry": "A′", "allowed_in": "Raman and infrared", "gruneisen_parameter": 2.2, "slope_cm-1_per_GPa": 5.4, "kinetic_energy_and_motion": "Ag 38%, Te 30%, Cd 22%; stretches Ag–Te"}, {"frequency_cm-1": 122, "symmetry": "A′", "allowed_in": "Raman and infrared", "gruneisen_parameter": 2.1, "slope_cm-1_per_GPa": 5.6, "kinetic_energy_and_motion": "Te 68%, Ag 25%; stretches Ag–Te"}, {"frequency_cm-1": 139, "symmetry": "A′", "allowed_in": "Raman and infrared", "gruneisen_parameter": 1.6, "slope_cm-1_per_GPa": 4.7, "kinetic_energy_and_motion": "Te 95%"}, {"frequency_cm-1": 140, "symmetry": "A″", "allowed_in": "Raman and infrared", "gruneisen_parameter": 1.9, "slope_cm-1_per_GPa": 5.7, "kinetic_energy_and_motion": "Te 53%, Ag 43%; stretches Ag–Te"}, {"frequency_cm-1": 146, "symmetry": "A″", "allowed_in": "Raman and infrared", "gruneisen_parameter": 1.7, "slope_cm-1_per_GPa": 5.3, "kinetic_energy_and_motion": "Te 57%, Cd 41%"}, {"frequency_cm-1": 148, "symmetry": "A′", "allowed_in": "Raman and infrared", "gruneisen_parameter": 1.8, "slope_cm-1_per_GPa": 5.8, "kinetic_energy_and_motion": "Te 59%, Cd 32%"}, {"frequency_cm-1": 155, "symmetry": "A′", "allowed_in": "Raman and infrared", "gruneisen_parameter": 1.7, "slope_cm-1_per_GPa": 5.8, "kinetic_energy_and_motion": "Te 54%, Cd 41%"}, {"frequency_cm-1": 157, "symmetry": "A″", "allowed_in": "Raman and infrared", "gruneisen_parameter": 2.3, "slope_cm-1_per_GPa": 8.0, "kinetic_energy_and_motion": "Ga 60%, Te 40%; stretches Ga–Te"}, {"frequency_cm-1": 204, "symmetry": "A′", "allowed_in": "Raman and infrared", "gruneisen_parameter": 1.33, "slope_cm-1_per_GPa": 5.9, "kinetic_energy_and_motion": "Ga 69%, Te 30%; stretches Ga–Te"}, {"frequency_cm-1": 221, "symmetry": "A′", "allowed_in": "Raman and infrared", "gruneisen_parameter": 1.26, "slope_cm-1_per_GPa": 6.0, "kinetic_energy_and_motion": "Ga 70%, Te 30%; stretches Ga–Te"}], "bulk_modulus_GPa": 46, "percent_change_of_axes_for_1_percent_of_volume": {"a": 0.31, "b": 0.39, "c": 0.28}}, "ground_state": {"method": "r²SCAN+rVV10", "program": "dft", "energy_above_hull_meV_per_atom": 22, "magnetic_order": "none"}, "notes_on_the_results": {"notes": ["A separate calculation of its harmonic spectrum, by frozen waves, found no imaginary mode at its own wavevectors."]}, "run_times": {"this_property": ["r²SCAN+rVV10 relaxation in a fixed cell, 7 runs (6 atoms, 192 k-points): from 10 s (1 step) to 23 s (5 steps) on 16 vCPUs (AMD EPYC), summing to 2.1 min.", "r²SCAN+rVV10 finite-difference Γ-point phonons with their ground state, 4 runs (6 atoms): from 4.4 min (192 k-points) to 5.0 min (972 k-points) on 16 vCPUs, summing to 19 min.", "Together these used 5.5 vCPU-hours."]}}